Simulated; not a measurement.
{"material": "amorphous SiO₂/largely crystalline HfO₂ with an oxide layer of 50% Dy and 50% Nd", "family": "dipole layers between amorphous silica and largely crystalline hafnia", "design": {"dopant": "Dy", "codopant": "Nd", "share": 50}, "added_cations_1e14_per_cm2": {"Dy": 3.63, "Nd": 3.63}, "method": "Learned potentials made this structure. NEP89 quenched the two films, and PET-MAD relaxed them, and then, with every mass set to 25 u, melted the middle of the stack at 5000 K, held it at 3200 K for 4.5 ps, cooled it to 1400 K in 9 ps and then to 100 K, and relaxed it. r²SCAN in our DFT code at 500 eV (PAW, Γ point, dipole correction) then relaxed it for up to 12 steps, towards 0.12 eV/Å. Atoms tagged 0 stayed where the potentials put them, and those tagged 2 moved as one body. The undoped stacks' and crystalline oxides' values were calculated beforehand in our DFT code, with the same PAW files. A threshold shift is the vacuum step of a blank, which is the same stack with a layer of HfO₂, less this stack's. The learned potential is poor for open 4f shells, so it melted Y in place of Dy, and only the DFT relaxation tells the two apart. There Dy is trivalent, with its 4f electrons held in the core, so their levels are left out of the gap. The learned potential is poor for open 4f shells, so it melted La in place of Nd, and only the DFT relaxation tells the two apart. There Nd is trivalent, with its 4f electrons held in the core, so their levels are left out of the gap.", "check_against_measurements": "This method missed its check: for six elements, differences between mean shifts were 0.32 V off, where 0.25 was allowed and predicting no change gives 0.44. That supports a large change's direction, and not its size. The other quantities are unchecked. Measured with Dy alone, in other stacks: about −0.25 V from a 1 nm cap, of which an unknown share reached the interface (Van Elshocht et al., Journal of Vacuum Science and Technology B 27, 209, 2009). No measured shift was compared for Nd.", "limits": "There is no silicon channel, gate metal or fixed charge, and the layer was put at the interface by hand. The potentials have no explicit long-range electrostatics. PET-MAD's energies favour large dipoles more than r²SCAN's do, so it probably exaggerates differences between layers. The slab's free faces can set its gap. The melt's height is fixed by an assumed volume for each oxide, which the added thickness mostly repeats.", "note": "This is one small glass. Its step scatters from glass to glass by 0.6 to 1.2 V, depending on the layer, so only the mean of many is a prediction. A state's shares are as our DFT code divides it among the atoms, and another division would give other shares.", "caution": "Some of these results are doubtful; see the notes after them.", "zero_of_the_shifts": "The blank only adds HfO₂ to HfO₂, which should shift nothing, yet its vacuum step lies 0.26 ± 0.05 V from that of the stack with no layer, for an unknown cause. So the zero of these shifts is unsure by about that much, and those from the blank were mostly more negative than the measured ones.", "threshold_shift_of_all_cells_V": {"mean": -0.592, "standard_error": 0.069, "cells": 128, "mean_from_the_stack_with_no_layer": -0.327}, "r2SCAN": {"vacuum_step_hafnia_less_silica_eV": -1.618, "slab_gap_eV": 3.372, "highest_filled_state_shares": {"O": 0.95, "Si": 0.04, "Hf": 0.0, "Nd": 0.01, "Dy": 0.0}, "lowest_empty_state_shares": {"O": 0.39, "Si": 0.0, "Hf": 0.61, "Nd": 0.0, "Dy": 0.0}, "threshold_shift_V": -0.204, "largest_force_left_eV_per_angstrom": 0.08, "dopants": {"Dy": {"effective_coordination_number": 5.77, "oxygen_bond_angstrom": 2.288, "share_of_its_oxygens_on_Si": 0.38, "share_of_its_oxygens_on_Hf": 0.67}, "Nd": {"effective_coordination_number": 5.54, "oxygen_bond_angstrom": 2.406, "share_of_its_oxygens_on_Si": 0.67, "share_of_its_oxygens_on_Hf": 0.33}}, "Si_O_Si_bridges": 41, "oxygens_on_one_Si": 14, "O_O_bonds": 0}, "structure_from_the_learned_potentials": {"cell_angstrom": [10.5, 10.5, 29.0], "elements": "O O Si O O O O O O Si Si Si Si O O Si O Si O O O Si Si O O Si O O Si O O O O Si O Si Si O O Si O O O O O O O O Si O O O Si O O O O Si Si Si Si O Si Si O O O O O Si O O Hf O O Hf O Hf Hf O O O Hf Hf O O Hf O Hf O Hf O O O Hf O Hf O O O O O Hf O O O O O O O O O O O O O O O O Hf O O Hf Hf O O O Hf O O Hf Hf O O O Hf O O Hf Hf O Hf Hf Hf Nd Dy O Dy O O Nd Nd O O O O Dy O O Dy O Nd O O", "tags": "11001001010010001110111011101010100111100110100101100101011000010011101021212121212121112222221211111221222211121111211111121122221122221221212211111111111111111111", "positions_angstrom": [[1.572, 3.67, 11.886], [4.261, 8.537, 9.741], [0.344, 5.976, 6.049], [9.718, 9.804, 5.237], [5.59, 5.687, 9.825], [4.152, 6.838, 7.736], [7.251, 0.693, 5.122], [7.174, 5.538, 11.756], [0.529, 8.757, 7.356], [7.357, 0.194, 11.123], [0.458, 9.596, 8.728], [3.5, 6.407, 6.309], [3.645, 3.904, 15.318], [6.832, 5.11, 6.599], [0.654, 3.058, 7.78], [5.507, 4.121, 6.467], [6.981, 10.499, 9.577], [8.962, 8.397, 10.689], [8.021, 5.384, 9.048], [6.113, 8.684, 7.741], [2.14, 2.137, 9.814], [5.142, 4.057, 9.591], [7.145, 6.058, 10.211], [4.323, 5.068, 5.852], [10.089, 7.559, 11.386], [2.89, 8.729, 10.641], [2.184, 5.639, 13.442], [5.189, 3.599, 7.975], [0.727, 2.066, 9.048], [5.562, 2.706, 5.595], [3.59, 2.129, 12.083], [8.28, 10.356, 7.325], [7.979, 1.631, 11.622], [6.818, 10.139, 8.008], [4.544, 0.043, 5.205], [2.793, 3.0, 11.005], [8.376, 4.948, 12.753], [5.951, 0.103, 11.953], [9.565, 9.202, 9.42], [5.759, 1.071, 5.759], [3.595, 9.379, 7.356], [4.209, 2.785, 16.346], [7.714, 3.833, 13.722], [9.48, 6.137, 6.978], [3.605, 4.22, 10.262], [8.721, 3.647, 7.329], [3.735, 7.748, 5.347], [1.681, 9.253, 9.738], [0.486, 8.895, 5.722], [10.053, 2.172, 10.138], [7.586, 7.608, 10.222], [1.92, 6.02, 6.526], [4.563, 8.34, 8.16], [10.29, 1.76, 12.876], [1.916, 9.595, 5.277], [9.061, 6.159, 13.488], [0.292, 7.362, 5.152], [4.728, 9.745, 12.629], [9.482, 2.403, 11.623], [8.717, 0.44, 5.854], [3.476, 9.358, 5.727], [0.119, 4.393, 5.57], [10.071, 3.192, 6.564], [1.557, 4.162, 13.429], [9.642, 1.796, 5.852], [0.574, 0.648, 8.352], [2.605, 7.415, 11.495], [3.327, 9.898, 11.744], [5.59, 7.766, 16.632], [8.234, 5.179, 7.466], [8.364, 9.569, 11.667], [5.866, 0.78, 7.355], [6.603, 5.973, 22.352], [0.218, 4.129, 14.337], [4.854, 7.086, 22.061], [0.611, 4.729, 16.31], [6.602, 4.6, 23.824], [4.986, 4.354, 19.705], [1.356, 3.309, 23.452], [5.002, 5.483, 18.086], [3.105, 4.6, 23.823], [6.549, 0.555, 20.267], [8.355, 8.559, 23.448], [3.109, 1.597, 17.759], [1.357, 9.814, 21.865], [3.102, 0.148, 20.113], [8.352, 4.766, 19.721], [9.868, 3.349, 19.512], [3.103, 5.973, 22.349], [3.104, 9.85, 23.824], [10.104, 0.726, 22.348], [10.104, 4.602, 23.824], [3.104, 2.159, 23.878], [6.604, 7.409, 23.877], [1.185, 9.672, 19.792], [1.356, 4.564, 21.868], [6.308, 7.089, 18.305], [8.444, 0.916, 18.181], [6.92, 8.853, 19.074], [7.086, 1.704, 15.217], [4.524, 7.961, 19.171], [8.352, 4.564, 21.869], [8.355, 3.309, 23.451], [10.172, 5.803, 20.245], [10.104, 2.161, 23.876], [3.103, 7.409, 23.874], [4.854, 1.838, 22.061], [10.104, 7.412, 23.876], [1.356, 0.357, 18.134], [10.068, 8.87, 17.05], [9.778, 8.644, 19.698], [8.353, 9.814, 21.864], [4.752, 0.186, 17.79], [10.19, 0.644, 20.182], [4.338, 2.623, 19.008], [6.905, 3.544, 19.111], [8.354, 7.088, 22.06], [3.075, 5.254, 20.065], [6.56, 5.829, 20.256], [1.054, 9.814, 16.175], [1.592, 7.974, 18.907], [2.633, 8.398, 16.359], [10.239, 1.835, 18.057], [6.604, 0.723, 22.351], [4.695, 4.422, 14.201], [1.614, 2.969, 18.227], [10.104, 9.852, 23.817], [1.355, 8.559, 23.448], [4.854, 9.811, 21.867], [1.356, 1.841, 22.061], [8.35, 10.098, 19.716], [1.169, 4.413, 19.752], [4.855, 4.562, 21.866], [6.605, 2.159, 23.877], [6.605, 9.85, 23.823], [4.855, 8.557, 23.45], [1.082, 9.618, 14.179], [8.354, 1.84, 22.06], [3.104, 0.723, 22.352], [10.192, 7.268, 18.173], [1.354, 7.089, 22.059], [4.97, 9.816, 19.683], [10.103, 5.974, 22.352], [4.855, 3.308, 23.45], [4.292, 6.137, 12.352], [3.126, 6.755, 17.819], [2.719, 4.983, 16.128], [9.142, 2.358, 14.815], [5.007, 8.227, 13.039], [2.48, 3.1, 14.356], [6.47, 2.03, 17.385], [5.883, 2.505, 13.061], [10.446, 6.481, 16.109], [10.463, 1.105, 16.092], [2.726, 0.625, 15.926], [9.284, 4.01, 11.746], [4.433, 9.424, 15.885], [8.308, 6.278, 18.295], [4.386, 0.139, 13.942], [2.239, 0.897, 13.599], [5.896, 3.152, 10.648], [0.436, 7.354, 13.437], [9.619, 3.435, 16.816], [1.072, 5.596, 18.148]]}, "structure_after_r2SCAN": {"cell_angstrom": [10.5, 10.5, 29.0], "elements": "O O Si O O O O O O Si Si Si Si O O Si O Si O O O Si Si O O Si O O Si O O O O Si O Si Si O O Si O O O O O O O O Si O O O Si O O O O Si Si Si Si O Si Si O O O O O Si O O Hf O O Hf O Hf Hf O O O Hf Hf O O Hf O Hf O Hf O O O Hf O Hf O O O O O Hf O O O O O O O O O O O O O O O O Hf O O Hf Hf O O O Hf O O Hf Hf O O O Hf O O Hf Hf O Hf Hf Hf Nd Dy O Dy O O Nd Nd O O O O Dy O O Dy O Nd O O", "tags": "11001001010010001110111011101010100111100110100101100101011000010011101021212121212121112222221211111221222211121111211111121122221122221221212211111111111111111111", "positions_angstrom": [[1.544, 3.651, 11.73], [4.269, 8.528, 9.741], [0.344, 5.976, 6.049], [9.718, 9.804, 5.237], [5.57, 5.74, 9.794], [4.152, 6.838, 7.736], [7.251, 0.693, 5.122], [7.14, 5.626, 11.723], [0.529, 8.757, 7.356], [7.378, 0.214, 11.102], [0.458, 9.596, 8.728], [3.5, 6.407, 6.309], [3.636, 3.915, 15.12], [6.832, 5.11, 6.599], [0.654, 3.058, 7.78], [5.507, 4.121, 6.467], [6.99, 10.517, 9.564], [8.945, 8.411, 10.646], [8.008, 5.389, 9.041], [6.113, 8.684, 7.741], [2.195, 2.124, 9.731], [5.16, 4.1, 9.573], [7.128, 6.108, 10.172], [4.323, 5.068, 5.852], [10.073, 7.531, 11.274], [2.89, 8.738, 10.618], [2.188, 5.634, 13.277], [5.189, 3.599, 7.975], [0.752, 2.062, 9.026], [5.562, 2.706, 5.595], [3.613, 2.164, 12.0], [8.28, 10.356, 7.325], [7.982, 1.656, 11.594], [6.818, 10.139, 8.008], [4.544, 0.043, 5.205], [2.821, 3.016, 10.913], [8.347, 5.002, 12.696], [5.961, 0.146, 11.904], [9.551, 9.258, 9.408], [5.759, 1.071, 5.759], [3.595, 9.379, 7.356], [4.212, 2.78, 16.117], [7.656, 3.881, 13.633], [9.48, 6.137, 6.978], [3.615, 4.262, 10.212], [8.721, 3.647, 7.329], [3.735, 7.748, 5.347], [1.678, 9.234, 9.716], [0.486, 8.895, 5.722], [10.068, 2.198, 10.092], [7.565, 7.656, 10.144], [1.92, 6.02, 6.526], [4.563, 8.34, 8.16], [10.306, 1.791, 12.786], [1.916, 9.595, 5.277], [9.053, 6.201, 13.422], [0.292, 7.362, 5.152], [4.713, 9.813, 12.547], [9.474, 2.45, 11.556], [8.717, 0.44, 5.854], [3.476, 9.358, 5.727], [0.119, 4.393, 5.57], [10.071, 3.192, 6.564], [1.538, 4.171, 13.255], [9.642, 1.796, 5.852], [0.574, 0.648, 8.352], [2.596, 7.449, 11.499], [3.317, 9.955, 11.661], [5.605, 7.792, 16.304], [8.234, 5.179, 7.466], [8.361, 9.571, 11.653], [5.866, 0.78, 7.355], [6.55, 6.01, 22.048], [0.189, 4.145, 14.134], [4.802, 7.123, 21.757], [0.606, 4.751, 16.068], [6.549, 4.637, 23.52], [4.946, 4.403, 19.399], [1.303, 3.346, 23.148], [4.961, 5.524, 17.787], [3.052, 4.637, 23.519], [6.494, 0.587, 19.958], [8.302, 8.596, 23.144], [3.055, 1.608, 17.52], [1.304, 9.851, 21.561], [3.059, 0.191, 19.811], [8.304, 4.797, 19.41], [9.826, 3.384, 19.262], [3.05, 6.01, 22.045], [3.051, 9.887, 23.52], [10.051, 0.763, 22.044], [10.051, 4.639, 23.521], [3.052, 2.196, 23.574], [6.552, 7.446, 23.573], [1.12, 9.695, 19.508], [1.303, 4.601, 21.564], [6.277, 7.112, 17.965], [8.373, 0.957, 17.9], [6.863, 8.869, 18.791], [7.008, 1.716, 15.046], [4.483, 7.983, 18.848], [8.3, 4.601, 21.565], [8.302, 3.346, 23.147], [10.116, 5.843, 19.953], [10.052, 2.198, 23.572], [3.05, 7.446, 23.57], [4.802, 1.874, 21.757], [10.052, 7.449, 23.572], [1.303, 0.385, 17.884], [9.964, 8.914, 16.803], [9.731, 8.676, 19.43], [8.3, 9.851, 21.56], [4.723, 0.212, 17.519], [10.128, 0.679, 19.886], [4.301, 2.661, 18.738], [6.857, 3.6, 18.77], [8.301, 7.125, 21.756], [3.029, 5.312, 19.769], [6.524, 5.86, 19.958], [0.991, 9.815, 15.94], [1.538, 8.013, 18.618], [2.612, 8.436, 16.126], [10.187, 1.857, 17.814], [6.551, 0.76, 22.047], [4.672, 4.44, 13.99], [1.573, 2.998, 17.958], [10.051, 9.889, 23.513], [1.302, 8.596, 23.144], [4.801, 9.848, 21.563], [1.303, 1.878, 21.757], [8.289, 10.119, 19.407], [1.118, 4.444, 19.469], [4.802, 4.599, 21.562], [6.552, 2.196, 23.573], [6.552, 9.887, 23.519], [4.802, 8.594, 23.146], [1.037, 9.58, 13.96], [8.301, 1.877, 21.756], [3.051, 0.76, 22.048], [10.146, 7.302, 17.895], [1.301, 7.126, 21.755], [4.926, 9.818, 19.401], [10.05, 6.011, 22.048], [4.802, 3.345, 23.146], [4.323, 6.184, 12.283], [3.063, 6.768, 17.552], [2.725, 4.994, 15.943], [9.061, 2.376, 14.664], [4.955, 8.302, 13.015], [2.446, 3.122, 14.204], [6.365, 1.984, 17.205], [5.868, 2.501, 12.984], [10.551, 6.551, 15.834], [10.41, 1.112, 15.871], [2.637, 0.662, 15.694], [9.239, 4.05, 11.673], [4.412, 9.442, 15.638], [8.276, 6.301, 17.984], [4.367, 0.257, 13.816], [2.174, 0.936, 13.439], [5.922, 3.238, 10.655], [0.484, 7.332, 13.278], [9.599, 3.484, 16.59], [1.023, 5.628, 17.896]]}, "notes_on_the_results": {"known_limit": "Where our DFT code holds a lanthanide's 4f shell in the core, it uses pslibrary's PAW files with an added f projector. That projector was set by agreement with VASP, so a repeat in VASP isn't wholly independent. "}, "run_times": ["melt and quench of 2 cells with the learned potential PET-MAD, 64 runs (164 atoms): 3,372 to 6,911 s each on 4 vCPUs (AMD EPYC).", "r²SCAN relaxation in our DFT code, 128 runs (164 atoms): 130 to 1,704 s each on 16 vCPUs (AMD EPYC, Intel Xeon).", "HSE06 single point in our DFT code, 4 runs (164 atoms): 450 to 790 s each on 16 vCPUs (AMD EPYC)."]}